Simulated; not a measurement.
{"formula": "Cs2MgBe2S4", "space_group": "C2/m", "property": "band gap", "method": {"name": "HSE06, without phonons or spin–orbit coupling, but for the values that name the coupling", "program": "dft", "known_error": "In our tests on 150 semiconductors to which it gave 1 to 4 eV, HSE06 missed the measured gap by 0.3 eV on average, and was up to about 1 eV too narrow in ionic ones."}, "notes": ["Coordinates of k are in the reciprocal axes of the conventional cell."], "structure": {"cell": {"a": 14.511, "b": 3.722, "c": 7.88, "beta": 107.51}, "sites": [["Cs", "4i", 0.132, 0, 0.5324], ["Mg", "2a", 0, 0, 0], ["Be", "4i", 0.3252, 0, 0.0253], ["S", "4i", 0.204, 0, 0.1351], ["S", "4i", 0.465, 0, 0.1963]], "relaxed_in": "r²SCAN", "starting_structure": "a calculated one from the Alexandria database"}, "values": {"band_gap_eV": 3.8, "gap_type": "indirect, but nearly direct", "valence_top_at": "zone-boundary point k = (1, 0, −0.5)", "conduction_bottom_at": "zone-boundary point k = (0, 0, 0.5)", "least_direct_gap_eV": 3.81, "least_direct_gap_at": "zone-boundary point k = (0, 0, 0.5)", "band_gap_with_spin_orbit_eV": 3.8}, "ground_state": {"method": "r²SCAN", "program": "dft", "energy_above_hull_meV_per_atom": 43, "band_gap_eV": 3.31, "magnetic_order": "none"}, "notes_on_the_results": {"notes": ["Spin–orbit coupling doesn't change the gap in r²SCAN on this structure, and so is taken not to change HSE06's."]}, "run_times": {"this_property": ["HSE06 single point with band energies (9 atoms, 36 k-points, bands at 3 k-points): 11 s on 16 vCPUs (Intel Xeon).", "r²SCAN+SOC single point with band energies (9 atoms, 60 k-points, with a search for the band edges over many further k-points): 7 s on 16 vCPUs (Intel Xeon).", "Together these used 4.8 vCPU-minutes.", "Of these, the runs added for a study of the band edges with spin–orbit coupling (methods run: r²SCAN+SOC) used 1.9 vCPU-minutes.", "A calculation may also rest on runs that weren't added for it."]}}